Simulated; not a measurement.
{"formula": "Ba2BiTaO6", "space_group": "R-3", "property": "large polarons", "method": {"name": "r²SCAN, by Fröhlich's model and Feynman's solution of it, from the band masses, the Born charges and the vibrations at Γ", "program": "dft", "known_error": "In our tests on six simple semiconductors and halides, the electrons' coupling lay within 20% of the value that follows from measurements in five (listed by Devreese, arXiv:cond-mat/0004497) and was half of it in CuCl (whose measured phonon we took from memory), and holes, edges of d or f bands and compounds of Pb, Bi or Po weren't tested."}, "notes": ["Spin–orbit coupling is left out. Where an edge is made of the levels of Bi or Ta, other than s levels, it can change that carrier's mass severalfold, and the other values change with the mass.", "Masses are in electron masses, at the polar phonons' energy from each band edge, and α is the Fröhlich coupling. The model leaves out short-range forces, which can trap a carrier whatever its α.", "Here k is in the reciprocal vectors of the cell that is given.", "The remaining notes are on the crystal's structure and ground state.", "With spin–orbit coupling a gap in r²SCAN is usually too narrow, so it needn't be nearer the real one than the gap without."], "caution": "Some of these results are doubtful; see the notes after them.", "values": {"electron_frohlich_coupling": 2.06, "electron_polaron_binding_meV": 143, "electron_polaron_mass_m_e": 0.84, "hole_frohlich_coupling": null, "hole_polaron_binding_meV": null, "hole_polaron_mass_m_e": null, "mean_longitudinal_polar_phonon_meV": 67}, "structure": {"cell": {"a": 6.094, "c": 14.717}, "sites": [["Ba", "6c", 0, 0, 0.2511], ["Bi", "3a", 0, 0, 0], ["Ta", "3b", 0, 0, 0.5], ["O", "18f", 0.03, 0.4618, 0.2445]], "relaxed_in": "r²SCAN", "starting_structure": "a calculated one from the Materials Project"}, "ground_state": {"method": "r²SCAN", "program": "dft", "energy_above_hull_meV_per_atom": 10, "magnetic_order": "none"}, "notes_on_the_results": {"notes": ["ε∞ is 5.13 and ε₀ is 116, and 1/ε∞ − 1/ε₀, as a mean over directions, is 0.186. The longitudinal polar modes that screen most lie between 40 and 79 meV.", "Electrons, at the zone-boundary point k = (0.5, 0, 0.5): the conductivity mass is 0.53, and α uses ⟨√m⟩² = 0.59. Summed over the polar modes, α is 2.06, and with a mean phonon of 67 meV the length √(ħ/2mω) is 9.8 Å. The polaron is bound by 143 meV, and its mass is 0.84. With the band's anisotropy, the coupling is taken to add to the polaron's mass as α = 2.31 would in a round band. By direction and band, the masses run from about 0.31 to 1.3 or more, so one mass stands for them only roughly.", "Holes, at the zone-boundary point k = (0, 0, 1.5): the conductivity mass is 0.42, and α uses ⟨√m⟩² = 0.43. Summed over the polar modes, α is 1.78, and with a mean phonon of 67 meV the length √(ħ/2mω) is 11.5 Å. The polaron is bound by 122 meV, and its mass is 0.59. None of these numbers for the holes counts as a value, since in r²SCAN another valley at the zone-boundary point k = (0.5, 0, 0.5), or a flat stretch of the band, lies within 0.05 eV of their edge, and the model leaves that out.", "The lowest vibration at Γ, at 23 cm⁻¹, is too near zero to tell whether the crystal would distort.", "The remaining notes are on the crystal's structure and ground state.", "Without spin–orbit coupling, a wide gap in r²SCAN of an oxide of Bi is typically within about 10% of the measured edge of absorption."]}, "run_times": {"this_property": ["r²SCAN DFPT Γ-point phonons, permittivity and Born charges with their ground state (10 atoms, 98 k-points, further k-points of its own for the field's response): 22 s on 16 vCPUs (AMD EPYC).", "r²SCAN single point with band energies (10 atoms, 4×4×4 k-mesh, bands at 189 k-points): 7 s on 16 vCPUs (AMD EPYC).", "r²SCAN single point with band energies, 4 runs (10 atoms, 4×4×4 k-mesh): from 8 s (bands at 1 k-point) to 13 s (bands at 77 k-points) on 4 vCPUs (AMD EPYC), summing to 40 s.", "Together these used 10 vCPU-minutes."]}}